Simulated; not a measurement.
{"formula": "MgCo2Ga2", "space_group": "P4/m", "property": "electric field gradients and quadrupole couplings", "method": {"name": "r²SCAN", "program": "dft", "known_error": "In our tests on 74 crystals, none a known magnet or with a U, 83 quadrupole couplings lay typically 10% from the measured ones, but small ones can be far off, and in four salts with nearly degenerate d orbitals Fe's Mössbauer splittings were mostly 1.6 to 3 times too large."}, "notes": ["The gradients are for atoms at rest. Vzz is the tensor's principal value of largest size. A coupling is the size of eQVzz/h, for the isotope's tabulated quadrupole moment Q (Stone, IAEA, INDC(NDS)-0833, 2021). A site's number counts its element's sites in the structure's order.", "The gradients are those of the magnetic state, whose order, uneven filling of the orbitals or slight distortion can give a site a gradient or an asymmetry that the structure's symmetry forbids. Where it makes a site's atoms differ, the largest is given. An NQR line leaves out the hyperfine field of that order, which would split it.", "The remaining notes are on the crystal's structure and ground state.", "r²SCAN puts the magnetic metals Cr, Fe and Co too low in energy beside many of their compounds, so one that has been made can seem unstable, most of all where that element is among its competing phases.", "In an intermetallic compound, boride, carbide or silicide of a transition metal, the gap in r²SCAN can be too wide as well as too narrow.", "r²SCAN can choose the wrong magnetic order, or give one to a crystal that really has none."], "caution": "The crystal's structure or ground state is in some doubt; see the notes after the results.", "structure": {"cell": {"a": 6.94, "c": 2.802}, "sites": [["Mg", "1a", 0, 0, 0], ["Mg", "1c", 0.5, 0.5, 0], ["Co", "4k", 0.1576, 0.32, 0.5], ["Ga", "4j", 0.1367, 0.6241, 0]], "relaxed_in": "r²SCAN", "starting_structure": "a calculated one from the Alexandria database"}, "values": {"sites": {"Mg1": {"Vzz_1e21_V_per_m2": 0.48, "asymmetry": 0.0, "isotope": "25Mg", "quadrupole_coupling_size_MHz": 2.3, "highest_NQR_line_MHz": 0.689}, "Mg2": {"Vzz_1e21_V_per_m2": 0.49, "asymmetry": 0.0, "isotope": "25Mg", "quadrupole_coupling_size_MHz": 2.34, "highest_NQR_line_MHz": 0.702}, "Co": {"Vzz_1e21_V_per_m2": -2.04, "asymmetry": 0.79, "isotope": "59Co", "quadrupole_coupling_size_MHz": 20.7, "highest_NQR_line_MHz": 4.15}, "Ga": {"Vzz_1e21_V_per_m2": -3.42, "asymmetry": 0.41, "Vzz_axis": "at right angles to c", "isotope": "69Ga", "quadrupole_coupling_size_MHz": 14.1, "highest_NQR_line_MHz": 7.27}}}, "ground_state": {"method": "r²SCAN", "program": "dft", "energy_above_hull_meV_per_atom": 75, "magnetic_order": "antiferromagnetic"}, "notes_on_the_results": {"notes": ["By Löwdin's projections, Ga's p orbital along the axis of Vzz holds 0.91 electrons, and the two across it 0.92 each on average. These counts move charge from anions to cations, so they compare only between sites with like neighbours, and to about 0.03 electron. In our tests an imbalance of under 0.2 electron followed the gradient poorly.", "The remaining notes are on the crystal's structure and ground state.", "The crystal's relaxation began in space group P4/mbm with 10 atoms in the primitive cell, and didn't keep that symmetry.", "Against the structure on which the magnetic orders were first compared, the lowest one's relaxation strains the crystal by up to 2.1% and shifts atoms by up to 0.14 Å."]}, "run_times": {"this_property": ["r²SCAN single point with electric field gradients (20 atoms, 160 k-points, spin-polarised): 45 s on 16 vCPUs (AMD EPYC).", "r²SCAN single point (20 atoms, 160 k-points, spin-polarised): 48 s on 16 vCPUs (AMD EPYC).", "Together these used 25 vCPU-minutes."]}}